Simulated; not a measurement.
{"formula": "Ba", "space_group": "Im-3m", "property": "sound speeds, the Debye temperature, and rough estimates of the thermal conductivity", "method": {"name": "Christoffel's equation for sound, starting from the crystal as relaxed in BLYP", "program": "dft", "run_in": "BLYP", "by_quantity": ["Debye temperature, longitudinal speed of sound, transverse speed of sound: BLYP, from the elastic constants"], "in_general": "The elastic constants, from strained cells in the ground state's own method, give the speeds and the Debye temperature. Cahill's model gives the conductivity of a glass, and Slack's formula a rough one for the crystal, with no scattering calculated and the anharmonicity guessed from Poisson's ratio. In our test on 51 measured crystals, with r²SCAN's elastic constants, Slack's was typically off by a factor of 2.6, either way. The ground state's own program gives the stresses. Our own scripts fit the elastic constants to them, and apply the published formulas."}, "structure": {"cell": {"a": 5.102}, "sites": [["Ba", "2a", 0, 0, 0]], "relaxed_in": "BLYP", "starting_structure": "a measured one from the Crystallography Open Database"}, "values": {"longitudinal_sound_speed_of_a_polycrystal_in_km/s": 2.07, "shear_sound_speed_of_a_polycrystal_in_km/s": 1.17, "Debye_mean_of_the_sound_speeds_in_km/s": 1.23, "highest_sound_speed_in_any_direction_in_km/s": 2.44, "lowest_sound_speed_in_any_direction_in_km/s": 0.7, "acoustic_impedance_of_a_polycrystal_in_MRayl": 7.1, "Debye_temperature_from_the_elastic_constants_in_K": 90, "least_lattice_thermal_conductivity_at_300_K_by_Cahill's_model_in_W/(m_K)": 0.15, "lattice_thermal_conductivity_at_300_K_by_Slack's_formula_in_W/(m_K)": null}, "notes_on_the_results": {"notes": ["Sound, from the elastic constants by the DFT code's BLYP: in a polycrystal 2.07 km/s lengthwise and 1.17 in shear, from a bulk modulus of 8.4 GPa, a shear modulus of 4.7 GPa and a density of 3.43 g/cm³. Its acoustic impedance is 7.1 MRayl.", "The three waves' speeds in km/s are 1.76, 1.62 and 1.62 along a. Over all directions they range from 0.70 to 2.44.", "Debye temperature: 90 K, from a mean speed of 1.23 km/s, which is over the single crystal's directions and weights the slowest waves most.", "Cahill's model gives 0.15 W/(m K) at 300 K for the conductivity that its lattice would have as a glass, which is roughly the least that it could have.", "In BLYP it is a metal, whose electrons carry and scatter heat, so Slack's estimate is left out."]}, "run_times": {"this_calculation": ["BLYP relaxation in a fixed cell for the elastic constants, 2 runs (1 atom, 19×19×19 k-mesh, 1 step): 10 s each on 4 vCPUs (AMD EPYC)."]}}